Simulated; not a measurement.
{"formula": "GdCuOS", "space_group": "P4/nmm", "property": "magnetic ground state among collinear orders", "method": {"name": "r²SCAN", "program": "dft", "known_error": "On compounds whose moments are Gd's in our tests, it told rightly whether a magnet has a net moment or is an antiferromagnet in 74 of 88, and gave a net moment to 14 of the 68 antiferromagnets. Its competing phases and elements may have used any of our builds. Put on one zero, their energies agreed within 0.13 meV per atom in nine of ten, but about one magnetic run in fifty ended in another state."}, "notes": ["The moments are spins alone, and a site's is that within a sphere whose radius is about 0.4 of its atom's shortest bond.", "The gap in r²SCAN is typically 20 to 30% too narrow, by our tests."], "caution": "Some of these results are doubtful; see the notes after them.", "structure": {"origin_choice": 2, "cell": {"a": 3.843, "c": 8.378}, "sites": [["Gd", "2c", 0.25, 0.25, 0.3589], ["Cu", "2a", 0.75, 0.25, 0], ["O", "2b", 0.75, 0.25, 0.5], ["S", "2c", 0.25, 0.25, 0.8294]], "relaxed_in": "r²SCAN", "starting_structure": "a calculated one from the Open Quantum Materials Database"}, "values": {"magnetic_order": "antiferromagnetic", "kind_of_order_is_decided_in_this_method": true, "net_moment_μB_per_formula_unit": 0.0, "site_moments_μB": {"Gd": [6.84, -6.84]}, "list_of_orders": [{"order": "the ground state's order (spins opposed in all of the Gd–Gd pairs at 3.60 Å, none at 3.84 Å and all at 6.60 Å)", "energy_meV_per_magnetic_atom": -4.3}, {"order": "spins opposed in half of the Gd–Gd pairs at 3.60 Å, all at 3.84 Å and half at 6.60 Å", "energy_meV_per_magnetic_atom": -4.3}, {"order": "spins opposed in all of the Gd–Gd pairs at 3.60 Å, none at 3.84 Å and none at 6.60 Å", "energy_meV_per_magnetic_atom": -4.2}, {"order": "spins opposed in half of the Gd–Gd pairs at 3.60 Å, half at 3.84 Å and half at 6.60 Å", "energy_meV_per_magnetic_atom": -3.2}, {"order": "parallel spins", "energy_meV_per_magnetic_atom": 0}]}, "ground_state": {"method": "r²SCAN", "program": "dft", "energy_above_hull_meV_per_atom": 17}, "notes_on_the_results": {"notes": ["By their coarse meshes of k-points, the list's energies can be several meV off.", "Spins are opposed in all of the Gd–Gd pairs at 3.60 Å and in none at 3.84 Å. The spins form alternating (001) layers, 2.4 to 6.0 Å apart.", "This is the lowest state found from seven collinear starts. The list's distances and energies, per Gd, are from rougher runs with fewer k-points, on the structure relaxed from parallel spins. With the full k-points, and relaxed only where that promised a gain, this state lies 4.3 meV per Gd below parallel spins. Relaxing this order promised next to no gain, so its structure is the one to which the parallel start relaxed. The list leaves out further states, from −2.1 up."]}}